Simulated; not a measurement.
{"formula": "C15H10BrClO2S", "space_group": "P-1", "property": "band gap", "method": {"name": "HSE06, without phonons or spin–orbit coupling, but for the values that name the coupling", "program": "dft", "known_error": "In our tests on crystals of molecules or rare-gas atoms, HSE06's gap was 2 to 4.6 eV narrower than our G₀W₀'s and 3.8 narrower than one measured band gap, though 0.3 above one edge of absorption."}, "notes": ["Coordinates of k are in the reciprocal axes of the conventional cell."], "structure": {"cell": {"a": 6.356, "b": 9.67, "c": 11.663, "alpha": 99.69, "beta": 91.28, "gamma": 104.35}, "sites": [["C", "2i", 0.0159, 0.4392, 0.2924], ["C", "2i", 0.0513, 0.9789, 0.8322], ["C", "2i", 0.0737, 0.2321, 0.8894], ["C", "2i", 0.1434, 0.7969, 0.0854], ["C", "2i", 0.1728, 0.122, 0.8483], ["C", "2i", 0.1678, 0.0507, 0.1451], ["C", "2i", 0.1699, 0.3771, 0.3496], ["C", "2i", 0.2651, 0.9407, 0.1032], ["C", "2i", 0.3032, 0.2923, 0.3061], ["C", "2i", 0.3399, 0.3362, 0.5014], ["C", "2i", 0.3525, 0.8072, 0.4673], ["C", "2i", 0.4072, 0.3367, 0.6146], ["C", "2i", 0.418, 0.2642, 0.4037], ["C", "2i", 0.4238, 0.8097, 0.5811], ["C", "2i", 0.4355, 0.7373, 0.3705], ["H", "2i", 0.032, 0.5513, 0.3347], ["H", "2i", 0.0469, 0.4354, 0.2006], ["H", "2i", 0.1284, 0.8916, 0.8043], ["H", "2i", 0.1527, 0.6214, 0.703], ["H", "2i", 0.2164, 0.7104, 0.0495], ["H", "2i", 0.3431, 0.1479, 0.8303], ["H", "2i", 0.3422, 0.3922, 0.6884], ["H", "2i", 0.3594, 0.8672, 0.654], ["H", "2i", 0.3726, 0.7394, 0.2839], ["H", "2i", 0.4341, 0.9675, 0.0825], ["O", "2i", 0.1885, 0.4036, 0.4683], ["O", "2i", 0.4501, 0.766, 0.8664], ["S", "2i", 0.3198, 0.2365, 0.1563], ["Br", "2i", 0.246, 0.4266, 0.9162], ["Cl", "2i", 0.1493, 0.8924, 0.4432]], "relaxed_in": "r²SCAN+rVV10", "starting_structure": "a measured one from the Crystallography Open Database"}, "values": {"band_gap_eV": 4.33, "gap_type": "indirect", "valence_top_at": "zone-boundary point k = (0, 0, 0.5)", "conduction_bottom_at": "zone-boundary point k = (0, 0.5, −0.5)", "least_direct_gap_eV": 4.38, "least_direct_gap_at": "zone-boundary point k = (0, 0.5, −0.5)", "band_gap_with_spin_orbit_eV": 4.33}, "ground_state": {"method": "r²SCAN+rVV10", "program": "dft", "energy_above_hull_meV_per_atom": 270, "band_gap_eV": 3.59, "magnetic_order": "none"}, "notes_on_the_results": {"notes": ["Spin–orbit coupling doesn't change the gap in r²SCAN on this structure, and so is taken not to change HSE06's."]}, "run_times": {"this_property": ["HSE06 single point with band energies (60 atoms, 12 k-points, bands at 6 k-points): 77 s on 32 vCPUs (Intel Xeon).", "r²SCAN single point, 2 runs (60 atoms): 14 s (18 k-points) and 25 s (72 k-points) on 16 vCPUs.", "r²SCAN single point with band energies, 2 runs (60 atoms, 18 k-points): 29 s (bands at 45 k-points) and 71 s (bands at 90 k-points) on 16 vCPUs (Intel Xeon).", "r²SCAN+SOC single point with band energies (60 atoms, 18 k-points, with a search for the band edges over many further k-points): 31 s on 16 vCPUs (Intel Xeon).", "Together these used 86 vCPU-minutes.", "Of these, the runs added for a study of the band edges with spin–orbit coupling (methods run: r²SCAN, r²SCAN+SOC) used 45 vCPU-minutes.", "A calculation may also rest on runs that weren't added for it."]}}